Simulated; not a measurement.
{"formula": "Y9InSi3S21", "space_group": "R3", "property": "spin–orbit splittings at the band edges", "method": {"name": "r²SCAN with spin–orbit coupling", "program": "dft", "known_error": "In our tests on 11 semiconductors with no atom heavier than tellurium, r²SCAN's split-off energies were typically 5% under the measured ones (in Carrier and Wei, arXiv:cond-mat/0403409), while its gaps are usually too narrow, and its spin splittings have had only one test against measurement (Sakano et al., arXiv:1205.3005)."}, "notes": ["The bands, and so the gap, were made self-consistent with spin–orbit coupling, with no atom moved.", "But for a few atoms, the crystal's cell is nearly 3 copies of a smaller one. The smaller cell's bands and phonon branches are folded into this one's zone, so a gap may be direct, or a state or mode lie at Γ, only by that folding.", "Coordinates of k are in the reciprocal axes of the conventional cell.", "The remaining notes are on the crystal's structure and ground state.", "The gap in r²SCAN is typically 20 to 30% too narrow, by our tests."], "structure": {"cell": {"a": 17.138, "c": 17.038}, "sites": [["Y", "9b", 0.0305, 0.1983, 0], ["Y", "9b", 0.0323, 0.1879, 0.6613], ["Y", "9b", 0.0348, 0.1998, 0.3218], ["Y", "9b", 0.1665, 0.6987, 0.489], ["Y", "9b", 0.1679, 0.7009, 0.166], ["Y", "9b", 0.1771, 0.6979, 0.8279], ["In", "3a", 0, 0, 0.4005], ["In", "3a", 0, 0, 0.9008], ["Si", "9b", 0.0011, 0.6698, 0.0237], ["Si", "9b", 0.0034, 0.3335, 0.5238], ["S", "9b", 0.0047, 0.6691, 0.9006], ["S", "9b", 0.0054, 0.3367, 0.4006], ["S", "9b", 0.0153, 0.5604, 0.4061], ["S", "9b", 0.0219, 0.1374, 0.4793], ["S", "9b", 0.0225, 0.5635, 0.7411], ["S", "9b", 0.0222, 0.139, 0.8198], ["S", "9b", 0.0233, 0.5676, 0.073], ["S", "9b", 0.0227, 0.1417, 0.1525], ["S", "9b", 0.1202, 0.3515, 0.9074], ["S", "9b", 0.1247, 0.3506, 0.5741], ["S", "9b", 0.1243, 0.3585, 0.2388], ["S", "9b", 0.1366, 0.1169, 0.9799], ["S", "9b", 0.1396, 0.1149, 0.3192], ["S", "9b", 0.1422, 0.1192, 0.6524]], "relaxed_in": "r²SCAN", "starting_structure": "a guess, made by putting other elements into another crystal's structure, and relaxing or resizing it with learned potentials"}, "values": {"r²SCAN_gap_without_the_coupling_eV": 2.42, "r²SCAN_gap_with_the_coupling_eV": 2.41, "valence_top_at": "near k = (0, 0, 0.13)", "conduction_bottom_at": "near k = (0, 0, 1)", "valence_spin_splitting_meV": 10, "valence_spin_splitting_coefficient_α_eV_Å": 0.1, "conduction_spin_splitting_meV": 0}, "ground_state": {"method": "r²SCAN", "program": "dft", "energy_above_hull_meV_per_atom": 1, "magnetic_order": "none"}, "notes_on_the_results": {"notes": ["Without the coupling, neither edge is a threefold level that lies clear of the other bands, so no split-off energy is given.", "Spins at the valence edge: the band's two branches lie 9.5 meV apart. The edge lies 0.046 Å⁻¹ from Γ, where time reversal makes them meet, and 1.0 meV higher than the band there. Near Γ they part by 2αk, with a linear coefficient α of 0.10 eV Å along [0 0 1] and next to nothing across it. The spins keep mostly to one axis, along [0 0 1]. Their component along it makes up 100% of their squared length, with each direction of k weighted by its splitting squared. Rashba's pattern makes up 0% of the spins' squared length, with the same weights.", "Spins at the conduction edge: the band's two branches lie within 1 meV of each other. The edge lies 0.184 Å⁻¹ from the zone-boundary point k = (0, 1, 0.5), where time reversal makes them meet, and 119 meV lower than the band there. That is more than the splitting, so the edge has been moved by something else, and no linear coefficient describes it."]}, "run_times": {"this_property": ["r²SCAN+SOC single point with band energies (68 atoms, 2×2×2 k-mesh, with a search for the band edges over many further k-points): 14 min on 16 vCPUs (Intel Xeon)."]}}